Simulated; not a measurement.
{"formula": "ScGe", "space_group": "Pnma", "property": "relaxed structure and formation energy", "method": {"name": "r²SCAN", "program": "dft", "known_error": "On alloys and other crystals with few anions or none in our tests, it missed measured formation enthalpies by 0.05 eV per atom and volumes by 1.5% on average. Its competing phases and elements may have used one too. Put on one zero, their energies agreed within 0.13 meV per atom in nine of ten, but about one magnetic run in fifty ended in another state."}, "notes": ["A learned potential took the relaxation's first steps, and DFT finished it. No distortion of lower symmetry was looked for, except any that an order of spins or orbitals brings, so the crystal may be unstable against one.", "The hull is built from a list of measured and predicted phases of these elements, in the same method. Most of those were relaxed by a learned potential and then loosely by DFT, which in a few left the potential's cell as it was.", "In our tests the cohesive energies of 22 transition metals missed by 0.4 eV per atom on average, and a compound carries its elements' errors in proportion.", "The states at the Fermi level are averaged over about 0.1 eV.", "The formation energy is relative to hcp Sc (ferromagnetic in r²SCAN, unlike the real metal; the moments lower it by about 40 meV per atom) and diamond Ge."], "structure": {"cell": {"a": 7.479, "b": 3.753, "c": 5.427}, "sites": [["Sc", "4c", 0.1807, 0.25, 0.1219], ["Ge", "4c", 0.0443, 0.25, 0.6509]], "relaxed_in": "r²SCAN", "before_relaxation": {"source": "a calculated one from the Alexandria database", "space_group": "Pnma", "cell": {"a": 7.482, "b": 3.784, "c": 5.445}, "sites": [["Sc", "4c", 0.1815, 0.25, 0.1227], ["Ge", "4c", 0.0438, 0.25, 0.6528]]}}, "values": {"formation_energy_eV_per_atom": -0.882, "energy_above_hull_meV_per_atom": 13, "cohesive_energy_eV_per_atom": 4.84, "band_gap_eV": 0.0, "states_at_fermi_level_per_eV_per_atom": 0.42, "unenhanced_sommerfeld_coefficient_mJ_per_K2_per_mol_of_atoms": 0.98, "density_g_per_cm3": 5.13, "volume_Å3_per_atom": 19.04, "magnetic_order": "none", "dimensions_of_bonding": 3, "is_polar": false, "nearest_neighbours_Å": {"Ge–Ge": 2.58, "Sc–Ge": 2.75}, "neighbours": {"Sc": "7 Ge at 2.75 to 3.10 Å and 6 Sc (4 at 3.46 and 2 at 3.55 Å)", "Ge": "2 Ge at 2.58 Å and 7 Sc at 2.75 to 3.10 Å"}, "lowest_mixture_of_other_formulas": [{"formula": "Sc11Ge10", "space_group": "I4/mmm", "share_of_atoms": 0.75, "formation_energy_eV_per_atom": -0.891, "structure_is_from": "the Materials Project"}, {"formula": "Sc3Ge4", "space_group": "Cmcm", "share_of_atoms": 0.25, "formation_energy_eV_per_atom": -0.741, "structure_is_by_analogy": true}], "energy_above_that_mixture_meV_per_atom": -28}, "notes_on_the_results": {"notes": ["The crystal lies 13 meV per atom above another structure of this formula, one from the Materials Project in space group Cmcm. That structure has a formation energy of −0.895 eV per atom and 19.1 Å³ per atom, and is listed with 4 atoms in its primitive cell. On its own mesh of k-points, that structure's gap is zero in r²SCAN. The Materials Project or the COD lists a sample in that space group.", "No lower state came from starting with parallel or opposed spins."]}, "run_times": {"relaxation_and_ground_state": ["The learned potential PET-MAD, first guess at the structure, which DFT may not use (8 atoms): 15 s on 4 vCPUs (AMD EPYC).", "r²SCAN single point, 10 runs (8 atoms): from 7 s (210 k-points, light settings) to 24 s (210 k-points, spin-polarised, light settings) on 4 vCPUs (AMD EPYC), summing to 2.4 min.", "r²SCAN single point, 2 runs (16 atoms, 128 k-points, spin-polarised, light settings): 12 to 14 s each on 16 vCPUs (AMD EPYC).", "r²SCAN relaxation, 2 runs (8 atoms): 9 s (240 k-points, 6 steps) and 13 s (600 k-points, 4 steps) on 16 vCPUs (AMD EPYC).", "r²SCAN single point with band energies (8 atoms, 320 k-points, bands at 270 k-points): 10 s on 16 vCPUs (AMD EPYC).", "Together these used 26 vCPU-minutes."]}}